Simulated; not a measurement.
{"formula": "Sc3CSb", "space_group": "Pm-3m", "property": "plasma frequency and Fermi velocity", "method": {"name": "r²SCAN", "program": "The DFT code and BoltzTraP2 26.3.1", "known_error": "In our tests on 28 metals, its plasma frequencies missed the measured ones by 13% in the median and were mostly too high, most of all in the magnets Fe and FeSn, at 1.7 and 2.6 times the measured."}, "notes": ["BoltzTraP2 interpolated the bands from 110 irreducible k-points. The sums over the Fermi surface are at 300 K, without spin–orbit coupling. The plasma frequency is Drude's, unscreened. All electrons are taken to have one mean free path λ, which isn't calculated. Correlations that make electrons heavier are left out."], "structure": {"cell": {"a": 4.513}, "sites": [["Sc", "3c", 0, 0.5, 0.5], ["C", "1b", 0.5, 0.5, 0.5], ["Sb", "1a", 0, 0, 0]], "relaxed_in": "r²SCAN", "starting_structure": "a calculated one, made by putting other elements into a structure from the Materials Project or the Crystallography Open Database and relaxing it with the learned potential PET-OMat"}, "values": {"plasma_frequency_eV": 4.12, "rms_fermi_velocity_1e5_m_per_s": 4.53, "resistivity_times_mean_free_path_1e-16_ohm_m2": 13.5}, "ground_state": {"method": "r²SCAN", "program": "dft", "energy_above_hull_meV_per_atom": 0, "magnetic_order": "none"}, "notes_on_the_results": {"notes": ["On their own k-mesh, these sums have 0.58 states per eV and atom at the Fermi level."]}, "run_times": {"this_property": ["r²SCAN single point with band energies, 3 runs (5 atoms, 500 k-points): from 6 s (bands at 44 k-points) to 12 s (bands at 320 k-points) on 4 vCPUs (AMD EPYC), summing to 25 s.", "BoltzTraP2, band interpolation and Boltzmann transport, 2 runs (5 atoms, 5 bands): 3 s (44 irreducible k-points) and 4 s (110 irreducible k-points) on 4 vCPUs (Intel Xeon).", "Together these used 2.1 vCPU-minutes."]}}